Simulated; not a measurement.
{"material": "amorphous Zn₅₄Ga₄₆ oxide", "nominal_atomic_percent": {"Ga": 20.63, "O": 55.16, "Zn": 24.22}, "how_its_cells_were_made": "The learned potential PET-MAD-S 1.6 cooled 6 melts of about 97 atoms (starting temperature 2800 to 3300 K) at 63 to 180 K/ps, with its pressure corrected to DFT's, to 45% of their starting temperature, and then to 300 K in a few ps. VASP, in r²SCAN+rVV10 without spin, then relaxed each glass's atoms and volume at 0 K. Springs kept the hot anions from pairing. So fast a quench leaves more disorder than a real glass has, and the composition may really crystallise or unmix.", "cell": "Number 2 of 6. One cell's values scatter about the glass's.", "atoms_in_the_cell": {"Ga": 20, "O": 54, "Zn": 24}, "structure": {"method": "A learned potential's quench, last relaxed in r²SCAN+rVV10 by our DFT code.", "cubic_cell_side_angstrom": 10.548, "positions_angstrom": {"Ga": [[2.07, 9.05, 5.73], [2.06, 3.96, 4.24], [5.17, 5.75, 3.49], [6.96, 0.81, 4.3], [2.14, 9.36, 2.96], [10.02, 2.3, 4.61], [1.84, 1.45, 2.51], [10.28, 5.97, 2.49], [8.13, 4.76, 8.85], [0.19, 6.86, 4.96], [2.15, 3.06, 7.26], [9.12, 0.04, 6.64], [7.6, 2.89, 6.52], [6.11, 6.06, 6.78], [4.42, 0.88, 8.21], [9.14, 6.95, 0.08], [4.52, 0.48, 0.88], [0.07, 3.41, 1.33], [1.77, 1.1, 9.98], [8.25, 7.96, 7.78]], "O": [[9.0, 8.76, 6.3], [9.23, 4.55, 2.03], [6.27, 4.58, 2.56], [8.26, 10.17, 0.55], [0.5, 2.8, 3.15], [0.77, 3.16, 5.81], [10.37, 7.45, 1.34], [5.56, 10.23, 4.89], [5.47, 2.0, 1.29], [6.29, 3.98, 7.14], [2.76, 10.2, 4.54], [2.98, 4.24, 5.89], [6.41, 7.69, 5.8], [6.1, 1.29, 8.89], [9.14, 0.43, 8.39], [2.07, 7.08, 9.43], [0.78, 8.51, 4.41], [4.26, 9.75, 7.54], [6.78, 4.4, 9.99], [8.24, 1.8, 3.26], [2.66, 7.91, 1.9], [1.06, 9.99, 10.25], [7.75, 6.18, 7.68], [5.28, 5.38, 5.25], [5.68, 2.3, 4.46], [5.46, 7.48, 2.94], [2.99, 2.37, 3.69], [8.7, 3.62, 5.13], [6.88, 8.98, 8.31], [1.1, 5.02, 1.1], [9.55, 8.05, 9.14], [7.6, 1.09, 6.1], [1.6, 2.28, 0.85], [1.6, 8.94, 7.43], [7.49, 7.18, 0.76], [3.29, 7.7, 5.34], [9.65, 5.41, 9.7], [5.56, 9.51, 0.71], [7.93, 9.61, 3.51], [3.2, 0.15, 2.04], [10.16, 0.6, 5.24], [4.53, 6.52, 7.76], [1.02, 5.55, 3.87], [3.59, 0.87, 9.85], [1.17, 1.93, 8.43], [0.69, 10.5, 2.56], [9.19, 6.71, 3.96], [2.41, 4.38, 8.61], [3.72, 1.96, 6.88], [8.92, 3.45, 7.8], [4.4, 6.09, 0.5], [3.59, 4.82, 3.11], [9.45, 2.4, 0.26], [0.19, 6.24, 6.67]], "Zn": [[4.86, 3.46, 5.89], [1.06, 5.17, 9.69], [9.77, 9.92, 9.88], [6.9, 10.24, 9.69], [4.55, 7.94, 1.2], [4.89, 8.44, 4.53], [7.91, 3.85, 3.26], [9.88, 9.85, 3.74], [7.28, 8.86, 1.76], [2.76, 5.81, 1.69], [9.85, 2.13, 8.93], [8.59, 1.22, 1.49], [4.79, 3.05, 2.79], [0.6, 7.48, 8.1], [6.15, 2.68, 10.18], [5.97, 9.45, 6.7], [3.74, 5.62, 9.29], [10.04, 4.5, 6.45], [7.92, 7.97, 4.65], [3.34, 8.22, 8.18], [6.35, 5.62, 0.87], [3.42, 6.03, 6.12], [4.02, 1.05, 4.92], [1.44, 8.25, 0.38]]}}, "density": {"method": "The volume that VASP's r²SCAN+rVV10 gave after the learned potential's quench.", "known_error": "It was 4% from the measured density (root mean square) in 45 oxide glasses and dense films.", "g_per_cm3": 5.42}, "thermal_conductivity": {"method": "Calculated by the harmonic theory of Allen and Feldman, in r²SCAN+rVV10 without spin, by our plane-wave PAW DFT code. That relaxed the cell's atoms again at its volume, to 0.003 eV/Å, and found its force constants by perturbation theory, at 500 eV and Γ. They were interpolated to 4×4×4 wavevectors, with the long-ranged forces of the Born charges. A mode's diffusivity sums its couplings to the others by the heat flux, and we gave that sum's delta function a Gaussian's standard deviation of 1 meV, which is four spacings of the lower half of the modes. The modes have Bose–Einstein statistics, and the structure is frozen at every temperature. Anharmonicity, the long free paths of sound waves, any electrons' heat and a film's interfaces are left out.", "known_error": "It usually reads low, and it failed its check on films. For about 55 bulk oxide glasses at room temperature, it gave a median 0.8 of the measured value, and 0.65 to 1.1 for eight in ten. About a quarter of those were measured as diffusivities, which we multiplied by our own heat capacities. For 19 oxide and nitride films the median was 0.8 too, but that range was 0.5 to 1.6, and it predicted the changes between one laboratory's films no better than assuming none. In–Zn and In–Ga–Zn oxides read 0.45 to 0.75, and no oxide of Hf or Zr could be checked. Other temperatures are nearly unchecked, and the cold values can be much lower still, as Si₃N₄'s was at 100 K.", "at_300_k_w_per_m_k": 0.793, "along_x_y_and_z_at_300_k_w_per_m_k": [0.771, 0.838, 0.77], "by_temperature_w_per_m_k": {"100 K": 0.466, "150 K": 0.602, "200 K": 0.691, "250 K": 0.752, "300 K": 0.793, "400 K": 0.844, "500 K": 0.872, "600 K": 0.888}}, "dielectric_response": {"method": "Perturbation theory in r²SCAN+rVV10 by our DFT code, on a shifted 2×2×2 mesh, with the ions' part from the harmonic modes at Γ. One soft mode can dominate that part in a cell.", "known_error": "These weren't themselves checked against measurements. In 356 oxide cells both constants were a median 2% above those of a method in VASP, whose static constant erred by about 25% against measured oxides. That one was 1.6 to 1.8 times too high for five of nine films with much La or Zr, and only 0.4 to 0.6 of the four highest measured constants, those of Nb₂O₅, SrTa₂O₆, LaLuO₃ and a bismuth borate.", "electronic_dielectric_constant": 3.86, "static_dielectric_constant": 12.3, "mean_born_charges_e": {"Ga": 2.9, "O": -2.01, "Zn": 2.1}}, "notes_on_the_results": {"remarks": ["1 of the 6 melts showed Bragg peaks at first, and ended amorphous only when cooled again, faster."]}, "run_times": ["r²SCAN+rVV10 relaxation, perturbation theory with a field and Allen–Feldman sums in our DFT code (98 atoms): 667 s on 16 vCPUs (AMD EPYC)."]}